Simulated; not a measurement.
{"formula": "Mg3Pd12In", "space_group": "P4/mmm", "property": "Bader charges", "method": {"name": "r²SCAN, with Bader's analysis of the density", "program": "our DFT code", "known_error": "In our tests on over 100 crystals, our DFT code's and VASP's mean charges of an element differed by 0.01 e in the median, and by about 0.3 e at most, in perchlorates, where our DFT code's match a calculation with all the electrons."}, "notes": ["Sites are numbered by element in the order of the structure's list, and are given only where an element's atoms differ by 0.05 e or more.", "A Bader charge is not an oxidation state: in a salt it's usually smaller, and in an alloy it also counts how the atoms share the space.", "Our own script averages the atoms' charges, and gives any maximum of the density on a bond between two like atoms of a non-metal or metalloid to those atoms.", "Electrons between the atoms, as in an electride, count as an atom's unless the density has a maximum there."], "structure": {"cell": {"a": 3.943, "c": 15.836}, "sites": [["Mg", "1a", 0, 0, 0], ["Mg", "2g", 0, 0, 0.2482], ["Pd", "1c", 0.5, 0.5, 0], ["Pd", "1d", 0.5, 0.5, 0.5], ["Pd", "2h", 0.5, 0.5, 0.2465], ["Pd", "4i", 0, 0.5, 0.1235], ["Pd", "4i", 0, 0.5, 0.3716], ["In", "1b", 0, 0, 0.5]], "relaxed_in": "r²SCAN", "starting_structure": "a calculated one from the Alexandria database"}, "values": {"mean_charges_e": {"Mg": 1.62, "Pd": -0.48, "In": 0.85}, "charges_of_unlike_sites_e": {"Pd1": -0.53, "Pd2": -0.3, "Pd3": -0.54, "Pd4": -0.54, "Pd5": -0.42}, "mean_basin_volumes_Å3": {"Mg": 5.4, "Pd": 18.0, "In": 14.4}}, "ground_state": {"method": "r²SCAN", "program": "our DFT code", "energy_above_hull_meV_per_atom": 17, "magnetic_order": "none"}, "run_times": {"this_property": ["Our DFT code, r²SCAN single point with Bader charges (16 atoms, 864 k-points): 20 s on 16 vCPUs (AMD EPYC)."]}}